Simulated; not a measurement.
{"formula": "K3VO2(SO4)2", "space_group": "P2_1", "property": "relaxed structure and formation energy", "method": {"name": "r²SCAN", "program": "dft", "known_error": "On oxides and halides in our tests, it missed measured formation enthalpies by 0.07 eV per atom and volumes by 1% on average. Its competing phases and elements may have used any of our builds. Put on one zero, their energies agreed within 0.13 meV per atom in nine of ten, but about one magnetic run in fifty ended in another state."}, "notes": ["A learned potential took the relaxation's first steps, and DFT finished it. No distortion of lower symmetry was looked for, except any that an order of spins or orbitals brings, so the crystal may be unstable against one.", "The hull is built from a list of measured and predicted phases of these elements, in the same method. Most of those were relaxed by a learned potential and then loosely by DFT, which in a few left the potential's cell as it was.", "In our tests the cohesive energies of 22 transition metals missed by 0.4 eV per atom on average, and a compound carries its elements' errors in proportion.", "A label such as K1 counts that element's sites, in the structure's order.", "The formation energy is relative to bcc K, bcc V, orthorhombic S₈ and O₂ molecules.", "Our list of phases has no other structure of this formula, so none was compared.", "In a chromate or an alkali metal's vanadate, the gap in r²SCAN can be too wide, as four were by 15 to 23% in our tests."], "values": {"formation_energy_eV_per_atom": -2.061, "energy_above_hull_meV_per_atom": 7, "cohesive_energy_eV_per_atom": 4.66, "band_gap_eV": 3.89, "gap_is_direct": true, "least_direct_gap_eV": 3.89, "density_g_per_cm3": 2.52, "volume_Å3_per_atom": 16.15, "magnetic_order": "none", "dimensions_of_bonding": 3, "is_polar": true, "nearest_neighbours_Å": {"S–O": 1.45, "V–O": 1.62, "K–O": 2.69}, "neighbours": {"K1": "7 O at 2.71 to 2.90 Å", "K2": "9 O (7 at 2.79 to 2.92 and 2 at 3.31 to 3.33 Å) [2 more O at 3.58 to 3.61 Å]", "K3": "8 O at 2.69 to 3.07 Å [1 more O at 3.61 Å]", "V": "5 O (2 at 1.62 to 1.63, 2 at 1.93 to 1.97 and 1 at 2.27 Å, the nearest two 106° apart) [1 more O at 2.46 Å]", "S1 and S2": "4 O at 1.45 to 1.56 Å", "O1": "1 S at 1.49 Å, 1 V at 2.27 Å (S–O–V 91°) and 2 K at 2.71 and 2.90 Å", "O2": "1 V at 1.62 Å and 3 K (1 at 2.73, 1 at 2.92 and 1 at 3.31 Å)", "O3, O7 and O10": "1 S at 1.45 to 1.48 Å and 2 K at 2.72 to 2.86 Å", "O4 and O8": "1 S at 1.46 Å and 3 K at 2.69 to 3.07 Å", "O5": "1 S at 1.55 Å, 1 V at 1.97 Å (S–O–V 102°) and 2 K at 2.87 and 2.88 Å", "O6": "1 S at 1.56 Å, 1 V at 1.93 Å (S–O–V 106°) and 2 K at 2.86 and 3.33 Å", "O9": "1 V at 1.63 Å and 3 K (1 at 2.79, 1 at 2.87 and 1 at 2.88 Å)"}, "shortest_distances_of_other_pairs_Å": {"K–S": 3.44, "K–V": 3.54}, "lowest_mixture_of_other_formulas": [{"formula": "K8V2O3(SO4)6", "space_group": "P2_1", "share_of_atoms": 0.768, "formation_energy_eV_per_atom": -2.008, "structure_is_from": "the Materials Project"}, {"formula": "K2SO4", "space_group": "Pnma", "share_of_atoms": 0.125, "formation_energy_eV_per_atom": -2.047, "structure_is_from": "the Materials Project"}, {"formula": "KV3O8", "space_group": "P2_1/m", "share_of_atoms": 0.107, "formation_energy_eV_per_atom": -2.523, "structure_is_from": "the Materials Project"}], "energy_above_that_mixture_meV_per_atom": 7}, "structure": {"cell": {"a": 7.369, "b": 7.23, "c": 10.007, "beta": 104.27}, "sites": [["K", "2a", 0.0128, 0, 0.2333], ["K", "2a", 0.2856, 0.5651, 0.4508], ["K", "2a", 0.4157, 0.2628, 0.0901], ["V", "2a", 0.2497, -0.0112, 0.6462], ["S", "2a", 0.0525, 0.9662, 0.8452], ["S", "2a", 0.4642, 0.2995, 0.7537], ["O", "2a", 0.0572, 0.1334, 0.7586], ["O", "2a", 0.0788, 0.9517, 0.5121], ["O", "2a", 0.1198, 0.0033, 0.9912], ["O", "2a", 0.1294, 0.3751, 0.1923], ["O", "2a", 0.1938, 0.8403, 0.7964], ["O", "2a", 0.3268, 0.2379, 0.6162], ["O", "2a", 0.3611, 0.8499, 0.2794], ["O", "2a", 0.3783, 0.4535, 0.81], ["O", "2a", 0.4224, 0.8598, 0.6267], ["O", "2a", 0.4768, 0.1321, 0.8406]], "relaxed_in": "r²SCAN", "before_relaxation": {"source": "a calculated one from the Materials Project", "space_group": "P2_1", "cell": {"a": 7.534, "b": 7.395, "c": 10.233, "beta": 103.74}, "sites": [["K", "2a", 0.013, 0, 0.2302], ["K", "2a", 0.2902, 0.5736, 0.451], ["K", "2a", 0.4181, 0.2693, 0.0893], ["V", "2a", 0.2462, 0.0017, 0.6468], ["S", "2a", 0.0491, 0.973, 0.8435], ["S", "2a", 0.4633, 0.309, 0.7537], ["O", "2a", 0.0523, 0.1379, 0.7572], ["O", "2a", 0.0805, 0.9714, 0.5098], ["O", "2a", 0.1182, 0.0107, 0.9864], ["O", "2a", 0.1292, 0.3832, 0.1899], ["O", "2a", 0.1871, 0.8493, 0.7929], ["O", "2a", 0.3278, 0.2476, 0.6192], ["O", "2a", 0.3664, 0.8599, 0.2818], ["O", "2a", 0.3772, 0.4606, 0.8086], ["O", "2a", 0.4193, 0.8699, 0.6304], ["O", "2a", 0.4781, 0.1456, 0.8407]]}}, "notes_on_the_results": {"notes": ["Through its 5 O, V shares an edge with 1 S, and a corner with 1 S. Through its 4 O, S1 shares an edge with 1 V. Through its 4 O, S2 shares a corner with 1 V. That count leaves out K.", "The relaxed crystal is itself among the listed phases, one from the Materials Project, and the Materials Project or the COD lists a sample in its space group.", "No moments survive from a start with parallel spins.", "The band gap is direct, at the zone-boundary point k = (0.5, 0, −0.5). The conduction bands are as low at the zone-boundary point k = (0, 0.5, 0.5), to within 0.01 eV. Here k is in the reciprocal axes of the conventional cell."]}, "run_times": {"relaxation_and_ground_state": ["The learned potential PET-OMat, first guess at the structure, which DFT may not use (32 atoms): 14 s on 4 vCPUs (AMD EPYC).", "r²SCAN single point, 2 runs (32 atoms): 19 s (18 k-points, spin-polarised) and 33 s (72 k-points) on 16 vCPUs (AMD EPYC).", "r²SCAN relaxation (32 atoms, 18 k-points, 8 steps): 19 s on 16 vCPUs (AMD EPYC).", "r²SCAN single point with band energies, 2 runs (32 atoms, 24 k-points): 25 s (bands at 35 k-points) and 38 s (bands at 57 k-points) on 16 vCPUs (AMD EPYC).", "Together these used 37 vCPU-minutes."]}}